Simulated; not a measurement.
{"formula": "SrMgFe(PO4)2", "space_group": "P-1", "property": "electronic permittivity and Born charges", "method": {"name": "HSE06 perturbation theory, with the ions held, on the structure from r²SCAN+U (U = 2.5 eV on Fe), in its magnetic order", "program": "dft", "known_error": "In our tests of HSE06 on 15 magnetic insulators, beside four in which it gave no value or didn't finish, the electronic permittivity was typically 6% from the measured one, and no crystal's mean error was much over 10%, except in two compounds of Eu, whose values were 20 and 51% too high."}, "notes": ["The indices and the reflectance, at normal incidence, hold well below the gap and above the vibrations, and the polarisability is by Clausius and Mossotti's relation. A single permittivity is a mean over directions, and the single index and the reflectance follow from the mean electronic permittivity. The principal indices are listed lowest first, and the birefringence is their spread.", "Tensors have x along a and y in the plane of a and b, and a Born tensor is that of the atom at its site's listed position, with a row for each direction of the field. An element's sites are numbered in the structure's order.", "The structure's stability wasn't tested in HSE06.", "The remaining notes are on the crystal's structure and ground state.", "In our tests on oxides, the gap in r²SCAN with a U missed measured ones by 0.5 eV on average, and was about as often too wide as too narrow.", "r²SCAN+U can choose the wrong magnetic order, or give one to a crystal that really has none."], "structure": {"cell": {"a": 5.528, "b": 6.667, "c": 9.347, "alpha": 109.94, "beta": 101.43, "gamma": 98.19}, "sites": [["Sr", "2i", 0.2441, 0.2013, 0.4461], ["Mg", "2i", 0.4978, 0.4084, 0.1498], ["Fe", "2i", 0.1318, 0.8448, 0.0557], ["P", "2i", 0.1123, 0.5774, 0.2671], ["P", "2i", 0.3414, 0.026, 0.8009], ["O", "2i", 0.117, 0.9493, 0.8606], ["O", "2i", 0.1251, 0.416, 0.1039], ["O", "2i", 0.1483, 0.4778, 0.7036], ["O", "2i", 0.1662, 0.8096, 0.2696], ["O", "2i", 0.2486, -0.0025, 0.63], ["O", "2i", 0.3321, 0.5469, 0.3818], ["O", "2i", 0.4577, 0.1138, 0.1825], ["O", "2i", 0.4794, 0.2683, 0.913]], "relaxed_in": "r²SCAN+U (U = 2.5 eV on Fe)", "starting_structure": "a calculated one from the Materials Project"}, "values": {"electronic_permittivity": 2.8, "refractive_index": 1.67, "principal_refractive_indices": [1.658, 1.677, 1.69], "birefringence": 0.032, "reflectance_below_the_gap": 0.064, "electronic_polarisability_Å3_per_formula_unit": 13.9, "electronic_permittivity_tensor": [[2.82, 0.03, 0.03], [0.03, 2.81, -0.02], [0.03, -0.02, 2.78]], "born_charges_e": [{"site": "Sr", "mean": 2.62, "tensor": [[2.39, 0.11, 0], [0.1, 2.61, 0.11], [0.09, 0.04, 2.86]]}, {"site": "Mg", "mean": 2.18, "tensor": [[2.31, -0.13, 0.03], [0.01, 2.3, 0.13], [-0.09, 0.05, 1.93]]}, {"site": "Fe", "mean": 2.29, "tensor": [[2.31, 0.18, 0.14], [0.25, 2.26, -0.2], [0.24, 0.03, 2.32]]}, {"site": "P1", "mean": 3.39, "tensor": [[3.38, -0.01, 0.16], [-0.27, 3.6, 0.28], [-0.05, -0.19, 3.19]]}, {"site": "P2", "mean": 3.45, "tensor": [[3.79, 0.27, 0.19], [0.21, 3.16, -0.18], [0, -0.17, 3.4]]}, {"site": "O1", "mean": -1.82, "tensor": [[-2.27, -0.38, 0.41], [-0.3, -1.66, 0.5], [0.37, 0.29, -1.55]]}, {"site": "O2", "mean": -1.76, "tensor": [[-1.48, -0.04, -0.01], [-0.05, -1.64, -0.77], [0.12, -0.51, -2.17]]}, {"site": "O3", "mean": -1.68, "tensor": [[-2.34, -0.24, 0.09], [-0.21, -1.33, -0.13], [0.19, -0.02, -1.37]]}, {"site": "O4", "mean": -1.75, "tensor": [[-1.17, -0.08, 0.06], [-0.03, -2.58, 0.03], [0.05, 0.14, -1.51]]}, {"site": "O5", "mean": -1.69, "tensor": [[-1.41, -0.07, -0.19], [-0.07, -1.36, 0.43], [-0.15, 0.44, -2.31]]}, {"site": "O6", "mean": -1.75, "tensor": [[-1.82, 0.18, -0.5], [0.2, -1.61, 0.14], [-0.54, 0.3, -1.82]]}, {"site": "O7", "mean": -1.73, "tensor": [[-2.1, 0.32, -0.14], [0.32, -1.8, 0.1], [-0.11, 0.04, -1.3]]}, {"site": "O8", "mean": -1.75, "tensor": [[-1.6, -0.12, -0.23], [-0.15, -1.96, -0.44], [-0.1, -0.42, -1.68]]}]}, "ground_state": {"method": "r²SCAN+U", "program": "dft", "energy_above_hull_meV_per_atom": 8, "magnetic_order": "antiferromagnetic"}, "run_times": {"this_property": ["HSE06 single point (52 atoms, 8 k-points, spin-polarised): 26 min on 16 vCPUs (Intel Xeon).", "HSE06 DFPT permittivity and Born charges with their ground state (52 atoms, 8 k-points, further k-points of its own for the field's response, spin-polarised): 22 min on 32 vCPUs (AMD EPYC).", "Together these used 18 vCPU-hours."]}}